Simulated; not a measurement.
{"formula": "Na3YPa2Te6", "space_group": "C2/m", "property": "electric field gradients and quadrupole couplings", "method": {"name": "r²SCAN+rVV10", "program": "dft", "known_error": "In our tests on 74 crystals, none a known magnet or with a U, 83 quadrupole couplings lay typically 10% from the measured ones, but small ones can be far off, and in four salts with nearly degenerate d orbitals Fe's Mössbauer splittings were mostly 1.6 to 3 times too large."}, "notes": ["The gradients are for atoms at rest. Vzz is the tensor's principal value of largest size. A coupling is the size of eQVzz/h, for the isotope's tabulated quadrupole moment Q (Stone, IAEA, INDC(NDS)-0833, 2021). A site's number counts its element's sites in the structure's order.", "Spin–orbit coupling is left out, which can move the gradients at and beside Pa and Te. In our tests it moved some heavy elements' by next to nothing, and Bi's in Bi₂Se₃ by over half.", "The gradients are those of the magnetic state, whose order, uneven filling of the orbitals or slight distortion can give a site a gradient or an asymmetry that the structure's symmetry forbids. Where it makes a site's atoms differ, the largest is given. An NQR line leaves out the hyperfine field of that order, which would split it.", "The remaining notes are on the crystal's structure and ground state.", "Few compounds of Pa have been made, so a missing competing phase is likelier than usual.", "A partly filled 5f shell has several states in r²SCAN, and a calculation can end in one that is up to 0.1 eV per atom above the lowest, with another gap and another ranking of the magnetic orders. In our tests, r²SCAN's volumes for metals with moments on uranium, plutonium or americium ran from 6% too small to 15% too large.", "The ground state's moments on protactinium are the spins alone, without the orbital moments that spin–orbit coupling brings. The real moments on protactinium, and their order, may be quite different, and in many such metals they vanish.", "DFT can miss strong correlation in the 5f bands of protactinium, so the real states at the Fermi level may be quite different.", "r²SCAN+rVV10 can give a metal moments that are too large, or that the real one lacks, and can choose the wrong order."], "caution": "Some of these results are doubtful; see the notes after them.", "structure": {"cell": {"a": 7.552, "b": 13.076, "c": 8.004, "beta": 108.3}, "sites": [["Na", "2a", 0, 0, 0], ["Na", "4g", 0, 0.333, 0], ["Y", "2d", 0, 0.5, 0.5], ["Pa", "4h", 0, 0.1673, 0.5], ["Te", "4i", 0.2506, 0, 0.7411], ["Te", "8j", 0.2457, 0.3354, 0.7424]], "relaxed_in": "r²SCAN+rVV10", "starting_structure": "a calculated one from the Alexandria database"}, "values": {"sites": {"Na1": {"Vzz_1e21_V_per_m2": 0.13, "asymmetry": 0.74, "Vzz_axis": "at 84° to its shortest bond (to Te)", "isotope": "23Na", "quadrupole_coupling_size_MHz": 0.336, "highest_NQR_line_MHz": 0.183}, "Na2": {"Vzz_1e21_V_per_m2": -0.09, "asymmetry": 0.33, "Vzz_axis": "at 27° to its shortest bond (to Te)", "isotope": "23Na", "quadrupole_coupling_size_MHz": 0.234, "highest_NQR_line_MHz": 0.119}, "Y": {"Vzz_1e21_V_per_m2": -0.32, "asymmetry": 0.04}, "Pa": {"Vzz_1e21_V_per_m2": null}, "Te1": {"Vzz_1e21_V_per_m2": 4.08, "asymmetry": 0.32}, "Te2": {"Vzz_1e21_V_per_m2": 4.16, "asymmetry": 0.31}}}, "ground_state": {"method": "r²SCAN+rVV10", "program": "dft", "energy_above_hull_meV_per_atom": 31, "magnetic_order": "antiferromagnetic"}, "notes_on_the_results": {"notes": ["In 10²¹ V/m², Vzz comes out as −2.83 (asymmetry 0.55) at Pa. That isn't given as a value, since the f shell may be partly filled, and this calculation can't be relied on for which of its orbitals are filled.", "At Y, Te1 and Te2, a coarser mesh of k-points may change the gradient by up to a quarter, or by 0.04 × 10²¹ V/m² where it is small."]}, "run_times": {"this_property": ["r²SCAN+rVV10 single point with electric field gradients, 2 runs (24 atoms, spin-polarised): 2.9 min (147 k-points) and 6.2 min (288 k-points) on 16 vCPUs."]}}